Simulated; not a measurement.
{"material": "amorphous Al₀.₇Ga₀.₃O₁.₀₉N₀.₂₇ on InAs", "family": "amorphous insulators on silicon, germanium and other cubic channels", "design": {"channel": "InAs", "host": "Al", "guest": "Ga", "share": 0.3, "nitrogen": 0.2}, "what": "one cell of amorphous Al₀.₇Ga₀.₃O₁.₀₉N₀.₂₇", "formula": "Al37Ga16N15O57", "method": "Quenched from the melt with the learned potential PET-MAD, which also gave the vibrations, and relaxed with its cell in r²SCAN (our DFT code). The gap with vibrations is from one snapshot, so its difference from the gap at rest is noisy. A gap is at Γ. It passes over one filled level for every 20 anions, and up to as many empty ones that are spread over fewer than ten atoms. Our DFT code is version 0.2.0, and VASP is version 6.6.1, in our patched build r10. PET-MAD gives forces in two ways, as the gradient of its energy and by a quicker direct prediction, which needn't agree with it. This cell was quenched with the gradient, and the glasses in the method's own check against measurements with the direct forces. The optical permittivity is from r²SCAN in VASP.", "check_against_measurements": {"summary": "This method failed its check, against internal photoemission from one group on 12 channels and photoemission from seven groups on silicon. Between channels, a change in the insulator's conduction edge over the channel's valence edge was 0.68 eV off (root mean square), where 0.5 was allowed and predicting no change gives 0.70. A change of insulator was 0.69 eV off for electrons, against 0.64, and 0.87 for holes, against 0.92. Without silica, both were about twice as far off as predicting no change. Against internal photoemission, the conduction edges of insulators other than silica lay 0.5 eV too low on silicon, on average, and 0.5 eV too high on germanium. Barriers for holes were 0.7 eV too high on average, and Al₂O₃'s and HfO₂'s on silicon 0.9 to 2.3 eV too high. Nine of the alloy channels weren't compared, SiGe among them. The channel's gap, which the barrier for electrons subtracts, is unchecked, as are the density, the permittivity and the bonds.", "properties": {}}, "caveats": ["By our own rule, a cell is partly crystallised if its cations' strongest Bragg peak is over half a perfect crystal's. Glassy ones have 0.15 to 0.4 of it, and some lie between.", "The hybrid's gaps of these glasses can miss those of real films by about 2 eV either way. Silica's is 9.9 eV against a measured 8.9 (Afanas'ev and Stesmans, 2000)."], "quench_ps": 14.4, "partly_crystallised": false, "density_g_cm3": 3.955, "optical_permittivity_zz": 3.402, "gap_ev": {"r2scan": 3.229, "hse06": 4.163, "dielectric_dependent_pbe0": 5.288, "dielectric_dependent_pbe0_with_vibrations": 4.984}, "cations": {"Al": {"anions_around": 4.622, "median_bond_angstrom": 1.831}, "Ga": {"anions_around": 4.125, "median_bond_angstrom": 1.916}}, "largest_force_left_ev_angstrom": 0.029, "structure_from_learned_potential": {"lattice_angstrom": [[11.08, 0.0, 0.0], [0.0, 11.08, 0.0], [0.0, 0.0, 11.08]], "sites_fractional": [["Ga", 0.4045, 0.001, 0.7045], ["O", 0.1916, 0.6975, 0.8967], ["N", 0.8788, 0.2078, 0.0926], ["O", 0.7017, 0.2651, 0.7751], ["O", 0.6377, 0.8771, 0.622], ["O", 0.1685, 0.2498, 0.4051], ["O", 0.6683, 0.827, 0.4118], ["Al", 0.8675, 0.5355, 0.6051], ["N", 0.4875, 0.5797, 0.2393], ["Ga", 0.4465, 0.3944, 0.9659], ["O", 0.4969, 0.2714, 0.6714], ["N", 0.4874, 0.6727, 0.499], ["N", 0.1737, 0.2783, 0.0419], ["N", 0.2732, 0.1107, 0.6736], ["Al", 0.1559, 0.9712, 0.1673], ["O", 0.0194, 0.0272, 0.0975], ["Al", 0.2364, 0.4102, 0.4139], ["Al", 0.8723, 0.0572, 0.1647], ["Ga", 0.4757, 0.4125, 0.2436], ["Ga", 0.8266, 0.5891, 0.2967], ["O", 0.317, 0.3585, 0.2716], ["Al", 0.7637, 0.8274, 0.5384], ["Ga", 0.036, 0.1731, 0.0033], ["Al", 0.6511, 0.153, 0.6665], ["Al", 0.4085, 0.5732, 0.6171], ["Ga", 0.5978, 0.6845, 0.1654], ["Al", 0.5289, 0.1112, 0.386], ["O", 0.6464, 0.735, 0.8191], ["O", 0.228, 0.1136, 0.1895], ["Al", 0.4831, 0.3339, 0.5208], ["Al", 0.0164, 0.7885, 0.6163], ["Al", 0.7817, 0.6739, 0.7707], ["Ga", 0.6829, 0.4506, 0.0771], ["O", 0.9633, 0.4466, 0.7288], ["Ga", 0.6376, 0.5934, 0.5111], ["Ga", 0.2706, 0.7396, 0.7525], ["Al", 0.684, 0.9876, 0.9856], ["O", 0.8735, 0.6226, 0.8907], ["O", 0.9063, 0.789, 0.7426], ["O", 0.9857, 0.6204, 0.2382], ["Al", 0.5289, 0.6461, 0.8885], ["O", 0.5594, 0.4734, 0.6093], ["Al", 0.1763, 0.9944, 0.7836], ["N", 0.5396, 0.3443, 0.0975], ["Ga", 0.9327, 0.7803, 0.1603], ["O", 0.3796, 0.2539, 0.9055], ["Al", 0.089, 0.3742, 0.6729], ["N", 0.7823, 0.5164, 0.455], ["O", 0.4121, 0.1971, 0.4533], ["N", 0.0454, 0.4954, 0.9834], ["Al", 0.7856, 0.2375, 0.9363], ["Al", 0.5251, 0.8425, 0.4997], ["O", 0.6634, 0.1441, 0.99], ["Al", 0.4078, 0.8908, 0.253], ["Al", 0.9772, 0.9403, 0.3835], ["O", 0.5744, 0.3614, 0.3856], ["O", 0.7579, 0.5095, 0.7323], ["O", 0.7711, 0.9534, 0.8565], ["O", 0.7683, 0.9471, 0.1082], ["Al", 0.4079, 0.9073, 0.9883], ["O", 0.3121, 0.4934, 0.9825], ["O", 0.7619, 0.6821, 0.6053], ["Al", 0.9018, 0.4677, 0.877], ["Al", 0.288, 0.6495, 0.0195], ["O", 0.1109, 0.4322, 0.5279], ["O", 0.2066, 0.3647, 0.7792], ["O", 0.4271, 0.0773, 0.0453], ["O", 0.9292, 0.2113, 0.8627], ["Al", 0.735, 0.3786, 0.3736], ["Al", 0.2872, 0.1544, 0.0128], ["Ga", 0.3858, 0.6324, 0.3612], ["O", 0.7819, 0.3957, 0.9538], ["O", 0.8092, 0.1037, 0.6322], ["O", 0.9153, 0.8593, 0.5102], ["O", 0.9957, 0.63, 0.5876], ["Al", 0.2394, 0.8672, 0.526], ["O", 0.5591, 0.9115, 0.934], ["O", 0.3031, 0.8988, 0.1224], ["Al", 0.9381, 0.1368, 0.7189], ["O", 0.3558, 0.4282, 0.5261], ["Al", 0.1927, 0.2695, 0.2136], ["N", 0.773, 0.7298, 0.2153], ["O", 0.0307, 0.2327, 0.6283], ["Ga", 0.81, 0.114, 0.4484], ["O", 0.974, 0.8119, 0.9913], ["O", 0.251, 0.6152, 0.6329], ["O", 0.3915, 0.8805, 0.5882], ["Ga", 0.032, 0.6628, 0.9342], ["O", 0.476, 0.9599, 0.3841], ["Al", 0.9201, 0.896, 0.8583], ["O", 0.1867, 0.6445, 0.1416], ["N", 0.8661, 0.2727, 0.3921], ["Al", 0.0779, 0.52, 0.1526], ["N", 0.7759, 0.4404, 0.219], ["O", 0.5837, 0.1319, 0.2426], ["Al", 0.6305, 0.8945, 0.7831], ["O", 0.1297, 0.7616, 0.4705], ["O", 0.3158, 0.7866, 0.3289], ["N", 0.1619, 0.8559, 0.6807], ["O", 0.3335, 0.9202, 0.8393], ["N", 0.8273, 0.9984, 0.3182], ["O", 0.0085, 0.0072, 0.7835], ["O", 0.4209, 0.7308, 0.9901], ["O", 0.6401, 0.1419, 0.4987], ["Al", 0.5471, 0.1736, 0.098], ["Al", 0.7089, 0.8833, 0.2618], ["O", 0.5527, 0.848, 0.1914], ["Al", 0.6299, 0.4075, 0.7438], ["Al", 0.0172, 0.2344, 0.4648], ["O", 0.18, 0.0745, 0.9245], ["Al", 0.1622, 0.7197, 0.3009], ["O", 0.5356, 0.476, 0.8532], ["N", 0.0608, 0.8574, 0.2561], ["N", 0.2213, 0.5714, 0.3728], ["Ga", 0.2635, 0.1298, 0.4936], ["O", 0.2179, 0.9892, 0.4309], ["O", 0.0636, 0.3791, 0.2331], ["Ga", 0.8999, 0.3173, 0.2176], ["Ga", 0.3401, 0.2517, 0.7449], ["Al", 0.182, 0.4056, 0.9386], ["O", 0.9961, 0.0787, 0.4578], ["O", 0.6237, 0.5999, 0.0234], ["Al", 0.1401, 0.5984, 0.5189], ["O", 0.5595, 0.043, 0.7418], ["O", 0.4233, 0.6594, 0.7605]]}, "structure_after_r2scan": {"lattice_angstrom": [[10.808, -0.364, -0.144], [-0.364, 11.507, 0.012], [-0.144, 0.012, 10.939]], "sites_fractional": [["Ga", 0.4101, 0.0101, 0.6887], ["O", 0.2071, 0.6861, 0.8931], ["N", 0.9036, 0.195, 0.1415], ["O", 0.6928, 0.2732, 0.7474], ["O", 0.6388, 0.8773, 0.6296], ["O", 0.1636, 0.2486, 0.4056], ["O", 0.6727, 0.8251, 0.4196], ["Al", 0.8584, 0.5404, 0.6136], ["N", 0.4958, 0.5715, 0.2461], ["Ga", 0.4417, 0.3925, 0.9672], ["O", 0.4729, 0.2937, 0.6713], ["N", 0.4806, 0.6778, 0.4952], ["N", 0.1602, 0.2663, 0.0299], ["N", 0.269, 0.1057, 0.6763], ["Al", 0.1532, 0.9682, 0.1197], ["O", 0.9931, 0.0141, 0.0435], ["Al", 0.2183, 0.4096, 0.3938], ["Al", 0.8795, 0.0435, 0.1748], ["Ga", 0.4754, 0.4112, 0.2423], ["Ga", 0.8266, 0.5913, 0.2971], ["O", 0.3113, 0.3529, 0.2611], ["Al", 0.7708, 0.8345, 0.55], ["Ga", 0.0066, 0.181, 0.0113], ["Al", 0.6684, 0.142, 0.6553], ["Al", 0.4042, 0.5709, 0.6085], ["Ga", 0.5856, 0.6776, 0.144], ["Al", 0.5236, 0.1109, 0.3825], ["O", 0.6514, 0.7417, 0.8326], ["O", 0.2128, 0.1103, 0.1784], ["Al", 0.4619, 0.3343, 0.513], ["Al", 0.0072, 0.7848, 0.6373], ["Al", 0.7846, 0.6829, 0.7802], ["Ga", 0.6938, 0.4469, 0.0784], ["O", 0.9552, 0.4471, 0.731], ["Ga", 0.6336, 0.6045, 0.5038], ["Ga", 0.2747, 0.7284, 0.7445], ["Al", 0.6843, 0.9991, 0.9912], ["O", 0.8882, 0.6223, 0.8865], ["O", 0.9041, 0.8058, 0.7611], ["O", 0.9952, 0.6294, 0.2442], ["Al", 0.538, 0.6331, 0.8852], ["O", 0.548, 0.4839, 0.5984], ["Al", 0.1889, 0.9797, 0.7847], ["N", 0.5426, 0.3466, 0.0973], ["Ga", 0.9346, 0.7801, 0.1638], ["O", 0.3687, 0.2535, 0.9064], ["Al", 0.0842, 0.3888, 0.6731], ["N", 0.776, 0.5235, 0.4577], ["O", 0.4029, 0.1851, 0.4539], ["N", 0.0471, 0.4939, 0.9976], ["Al", 0.7634, 0.2451, 0.893], ["Al", 0.5254, 0.8431, 0.4964], ["O", 0.6724, 0.1527, 0.9892], ["Al", 0.4172, 0.8821, 0.2408], ["Al", 0.0051, 0.9556, 0.3979], ["O", 0.5673, 0.355, 0.3884], ["O", 0.7459, 0.5159, 0.7368], ["O", 0.776, 0.9589, 0.8694], ["O", 0.757, 0.9483, 0.1177], ["Al", 0.3936, 0.9565, 0.9756], ["O", 0.3098, 0.4834, 0.9985], ["O", 0.7634, 0.6898, 0.6115], ["Al", 0.9047, 0.4736, 0.8829], ["Al", 0.3016, 0.6383, 0.0181], ["O", 0.0881, 0.4295, 0.5155], ["O", 0.2045, 0.3739, 0.7817], ["O", 0.431, 0.098, 0.0484], ["O", 0.9126, 0.2001, 0.8629], ["Al", 0.7318, 0.3817, 0.3822], ["Al", 0.2818, 0.158, 0.0173], ["Ga", 0.3814, 0.6313, 0.3495], ["O", 0.7873, 0.3844, 0.9536], ["O", 0.8179, 0.095, 0.6372], ["O", 0.9304, 0.8649, 0.5216], ["O", 0.9956, 0.6329, 0.5958], ["Al", 0.2319, 0.8609, 0.525], ["O", 0.5501, 0.9242, 0.9388], ["O", 0.3155, 0.9019, 0.1115], ["Al", 0.9529, 0.1301, 0.7223], ["O", 0.3405, 0.4282, 0.5082], ["Al", 0.1796, 0.2596, 0.2085], ["N", 0.7754, 0.7264, 0.2159], ["O", 0.0375, 0.2422, 0.6423], ["Ga", 0.8136, 0.1112, 0.4395], ["O", 0.9936, 0.8029, 0.9991], ["O", 0.2449, 0.6066, 0.6219], ["O", 0.3901, 0.8898, 0.5741], ["Ga", 0.0481, 0.6586, 0.954], ["O", 0.4807, 0.96, 0.3725], ["Al", 0.9326, 0.9118, 0.8886], ["O", 0.1906, 0.6593, 0.1301], ["N", 0.8573, 0.2778, 0.409], ["Al", 0.1006, 0.5285, 0.1832], ["N", 0.785, 0.4387, 0.2257], ["O", 0.5934, 0.1456, 0.247], ["Al", 0.631, 0.8945, 0.7925], ["O", 0.135, 0.7506, 0.454], ["O", 0.3208, 0.781, 0.3164], ["N", 0.1645, 0.8428, 0.6823], ["O", 0.3472, 0.919, 0.8197], ["N", 0.8403, 0.9872, 0.3285], ["O", 0.0271, 0.0126, 0.7911], ["O", 0.4516, 0.6937, 0.0048], ["O", 0.6418, 0.1344, 0.496], ["Al", 0.5598, 0.1871, 0.1016], ["Al", 0.7143, 0.8695, 0.2666], ["O", 0.5582, 0.8305, 0.1973], ["Al", 0.6096, 0.4101, 0.7295], ["Al", 0.0138, 0.251, 0.4783], ["O", 0.2174, 0.0245, 0.9503], ["Al", 0.1583, 0.7333, 0.2889], ["O", 0.5269, 0.4714, 0.8485], ["N", 0.0662, 0.8738, 0.2428], ["N", 0.2075, 0.5659, 0.3491], ["Ga", 0.2419, 0.1261, 0.4946], ["O", 0.1816, 0.981, 0.444], ["O", 0.0754, 0.3813, 0.2437], ["Ga", 0.9022, 0.3203, 0.2383], ["Ga", 0.3229, 0.2544, 0.7448], ["Al", 0.1723, 0.4036, 0.945], ["O", 0.9956, 0.0971, 0.4699], ["O", 0.6472, 0.587, 0.0183], ["Al", 0.1291, 0.5982, 0.5037], ["O", 0.5682, 0.048, 0.7393], ["O", 0.4262, 0.6528, 0.7561]]}, "run_times": ["r²SCAN and HSE06 on the channel's crystal in our DFT code (8 atoms): 52 s on 16 vCPUs (AMD EPYC).", "melt and quench of the insulator on the channel with PET-MAD, 10 runs (288 atoms): 669 to 1,565 s each on 16 vCPUs (AMD EPYC, Intel Xeon).", "r²SCAN relaxation of the stack in our DFT code, 10 runs (288 atoms): 308 to 745 s each on 16 vCPUs (AMD EPYC, Intel Xeon).", "melt, quench and vibrations of the glass with PET-MAD, on its energy's gradient, 6 runs (125 atoms): 3,191 to 5,780 s each on 4 vCPUs (AMD EPYC, Intel Xeon).", "r²SCAN relaxation of the glass in our DFT code, 6 runs (125 atoms): 97 to 884 s each on 16 vCPUs (AMD EPYC, Intel Xeon).", "levels of the glass in our DFT code, once with HSE06 and twice with dielectric-dependent PBE0, 6 runs (125 atoms): 226 to 333 s each on 16 vCPUs (AMD EPYC, Intel Xeon)."]}